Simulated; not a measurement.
{"formula": "Mg6ZnVO8", "space_group": "P4/mmm", "property": "magnetic ordering temperature, exchange couplings and magnons", "method": {"name": "r²SCAN linear response, with a classical Monte Carlo", "program": "The DFT code and UppASD 6.0.2"}, "notes": ["The spins are turned slightly, with all the electrons free to relax, and the energy is mapped on E = −Σ J e·e over pairs of unit vectors, so a positive J favours parallel spins.", "The magnons are from linear spin-wave theory without anisotropy.", "The response leaves out the U with which the crystal was relaxed.", "The Curie–Weiss temperature is much rougher than an ordering temperature, and can have the wrong sign where couplings compete.", "A coupling's neighbours are the number of such pairs that an atom of its first site has, on average.", "With the same couplings, quantum spins S would have mean-field and Curie–Weiss temperatures (S + 1)/S times as large as these classical ones.", "The remaining notes are on the crystal's structure and ground state.", "In our tests on oxides, the gap in r²SCAN with a U missed measured ones by 0.5 eV on average, and was about as often too wide as too narrow.", "r²SCAN+U can choose the wrong magnetic order, or give one to a crystal that really has none."], "caution": "Some of these results are doubtful; see the notes after them.", "values": {"neel_temperature_K": 115, "mean_field_temperature_K": 279, "curie_weiss_temperature_K": -278, "model_keeps_the_order": true, "magnon_bandwidth_meV": 49, "fastest_magnon_speed_km_per_s": 22, "slowest_magnon_speed_km_per_s": 0.66, "mean_spins_with_what_they_induce_μB": {"V": 2.95}, "chief_couplings": [{"pair": "V–V", "distance_Å": 4.24, "neighbours": 4, "spins": "opposed", "J_meV": -18.0}, {"pair": "V–V", "distance_Å": 5.99, "neighbours": 4, "spins": "parallel", "J_meV": -0.05}, {"pair": "V–V", "distance_Å": 8.47, "neighbours": 4, "spins": "parallel", "J_meV": 0.08}]}, "structure": {"cell": {"a": 4.236, "c": 8.457}, "sites": [["Mg", "1a", 0, 0, 0], ["Mg", "1c", 0.5, 0.5, 0], ["Mg", "4i", 0, 0.5, 0.2493], ["Zn", "1b", 0, 0, 0.5], ["V", "1d", 0.5, 0.5, 0.5], ["O", "2e", 0, 0.5, 0.5], ["O", "2f", 0, 0.5, 0], ["O", "2g", 0, 0, 0.2476], ["O", "2h", 0.5, 0.5, 0.2452]], "relaxed_in": "r²SCAN+U (U = 1 eV on V)", "starting_structure": "a calculated one from the Materials Project"}, "ground_state": {"method": "r²SCAN+U", "program": "dft", "energy_above_hull_meV_per_atom": 54, "magnetic_order": "antiferromagnetic"}, "notes_on_the_results": {"notes": ["In this calculation it is an insulator.", "All of one atom's couplings add up to: V +72.1 meV. In such a sum each counts as positive where it favours this order. The model fades them out between 7 and 14 Å, and each sum is of the faded ones, though the chief couplings are given whole. In the model, parallel spins lie 72 meV per spin above this order, with the structure held.", "In the model this order is stable against every small turn, so no spiral, canting or other order lies lower.", "In one direction its order has next to no stiffness, since its layers or chains are hardly coupled or since couplings cancel, and a lone layer or chain of such spins never quite orders. So the Monte Carlo's figure is only an estimate: the temperature at which the order spreads across the finite sample that was simulated, or across one of its layers. Whether and where the real crystal orders would depend on its anisotropy and on quantum fluctuations, which are left out.", "The response is on a k-mesh of 108 points, with a smearing of 0.05 eV."]}, "run_times": {"this_property": ["r²SCAN single point (32 atoms, 64 k-points, spin-polarised, light settings): 14 s on 4 vCPUs (AMD EPYC).", "r²SCAN single point with exchange couplings (32 atoms, 108 k-points, spin-polarised): 2.5 min on 16 vCPUs (Intel Xeon).", "UppASD, classical Heisenberg Monte Carlo temperature scan with the model's ground state and spin waves (2 spins and 78 couplings per cell, supercells of some thousands of spins): 3.8 min on 2 vCPUs (AMD EPYC).", "Together these used 49 vCPU-minutes."]}}